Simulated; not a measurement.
{"formula": "RbLiFe2I8", "space_group": "P-3", "property": "effective masses", "method": {"name": "r²SCAN+U+rVV10 without spin–orbit coupling or phonons, as the bare bands' conductivity masses, averaged over each edge's carriers at 300 K", "program": "The DFT code and BoltzTraP2 26.3.1"}, "notes": ["A carrier's mass is the harmonic mean over directions.", "The distance to the next band is the least at one k-point, among the states within 0.1 eV of the edge.", "The masses are averaged over magnetic domains.", "Spin–orbit coupling on its heavy atoms can change the masses markedly.", "The moments are held in their order, which a real crystal may have lost at 300 K. Another order, even of nearly the same energy, can halve or double a heavy mass.", "These masses can depend strongly on the U, and with the same U two codes differed by a quarter in one of our tests. Real carriers in such a crystal may hop as small polarons, which are left out.", "The remaining notes are on the crystal's structure and ground state.", "In our tests on five chlorides and bromides, the gap in r²SCAN with a U was up to 1.5 eV too narrow.", "With spin–orbit coupling a gap in r²SCAN+U+rVV10 is usually too narrow, so it needn't be nearer the real one than the gap without.", "r²SCAN+U+rVV10 can choose the wrong magnetic order, or give one to a crystal that really has none."], "caution": "Some of these results are doubtful; see the notes after them.", "structure": {"cell": {"a": 7.204, "c": 10.218}, "sites": [["Rb", "1a", 0, 0, 0], ["Li", "1b", 0, 0, 0.5], ["Fe", "2d", "1/3", "2/3", 0.252], ["I", "2d", "1/3", "2/3", 0.0024], ["I", "6g", -0.0057, 0.3267, 0.3269]], "relaxed_in": "r²SCAN+U+rVV10 (U = 2.5 eV on Fe)", "starting_structure": "a calculated one from the Alexandria database"}, "values": {"electron_mass_mₑ": 11, "electron_masses_by_direction_mₑ": {"in the ab plane": 8.6, "along c": 27}, "electron_density_of_states_mass_mₑ": 11, "effective_density_of_conduction_states_at_300_K_per_cm3": 8.7e+20, "distance_to_the_next_conduction_band_of_its_spin_eV": 0.0, "hole_mass_mₑ": 3.1, "hole_masses_by_direction_mₑ": {"in the ab plane": 3.4, "along c": 2.6}, "hole_density_of_states_mass_mₑ": 4.3, "effective_density_of_valence_states_at_300_K_per_cm3": 2.2e+20, "distance_to_the_next_valence_band_of_its_spin_eV": 0.0}, "ground_state": {"method": "r²SCAN+U+rVV10", "program": "dft", "energy_above_hull_meV_per_atom": 55, "magnetic_order": "antiferromagnetic"}, "notes_on_the_results": {"notes": ["The magnetic cell is twice as large as the crystal's primitive cell. That folds the bands, so the next band can be the same one, brought from another wavevector.", "The remaining notes are on the crystal's structure and ground state.", "In its magnetic order, a distortion shifts atoms by up to 0.01 Å, which is averaged out in the structure that is given.", "The ground state's band edges weren't searched for again with spin–orbit coupling, so its gap with that may be too wide."], "on_the_method": {"known_error": "We have no test on magnets or on bands as narrow as its electrons' and holes', whose masses depend strongly on the functional and the U, and whose real carriers often hop as small polarons."}}, "run_times": {"this_property": ["r²SCAN+U+rVV10 single point with band energies, 6 runs (24 atoms, 72 k-points, spin-polarised): from 96 s (bands at 1 k-point) to 10 min (bands at 320 k-points) on 16 vCPUs, summing to 30 min.", "BoltzTraP2, band interpolation and Boltzmann transport (24 atoms, 40 bands, 505 irreducible k-points): 8 s on 4 vCPUs (Intel Xeon).", "Together these used 8.1 vCPU-hours."]}}